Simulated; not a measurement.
{"formula": "Sr2Au3Ga4Si2", "space_group": "Cmmm", "property": "plasma frequency and Fermi velocity", "method": {"name": "r²SCAN", "program": "The DFT code and BoltzTraP2 26.3.1", "known_error": "In our tests on 28 metals, its plasma frequencies missed the measured ones by 13% in the median and were mostly too high, most of all in the magnets Fe and FeSn, at 1.7 and 2.6 times the measured."}, "notes": ["BoltzTraP2 interpolated the bands from 1076 irreducible k-points. The sums over the Fermi surface are at 300 K, without spin–orbit coupling. The plasma frequency is Drude's, unscreened. All electrons are taken to have one mean free path λ, which isn't calculated. Correlations that make electrons heavier are left out."], "values": {"plasma_frequency_eV": 5.07, "rms_fermi_velocity_1e5_m_per_s": 7.98, "resistivity_times_mean_free_path_1e-16_ohm_m2": 15.9, "lowest_plasma_frequency_eV": 3.27, "highest_plasma_frequency_eV": 6.0, "resistivity_times_mean_free_path_along_best_axis_1e-16_ohm_m2": 11.6, "resistivity_times_mean_free_path_along_worst_axis_1e-16_ohm_m2": 34.4}, "structure": {"cell": {"a": 4.244, "b": 24.299, "c": 4.475}, "sites": [["Sr", "4i", 0, 0.1733, 0], ["Au", "2a", 0, 0, 0], ["Au", "4j", 0, 0.3765, 0.5], ["Ga", "4i", 0, 0.4376, 0], ["Ga", "4j", 0, 0.0591, 0.5], ["Si", "4j", 0, 0.2751, 0.5]], "relaxed_in": "r²SCAN", "starting_structure": "a calculated one, made by putting other elements into a structure from the Materials Project or the Crystallography Open Database and relaxing it with the learned potential PET-OMat"}, "ground_state": {"method": "r²SCAN", "program": "dft", "energy_above_hull_meV_per_atom": 27, "magnetic_order": "none"}, "notes_on_the_results": {"notes": ["The plasma frequency is 6.00 eV along a, 5.50 along c and 3.27 along b, with a root mean square of 5.07. On their own k-mesh, these sums have 0.32 states per eV and atom at the Fermi level.", "The resistivity times λ is 11.6 × 10⁻¹⁶ Ω m² along a, 13.8 along c and 34.4 along b, with a harmonic mean of 15.9."]}, "run_times": {"this_property": ["r²SCAN single point with band energies, 7 runs (11 atoms, 243 k-points): from 12 s (bands at 162 k-points) to 35 s (bands at 1,076 k-points) on 16 vCPUs (AMD EPYC), summing to 2.3 min.", "BoltzTraP2, band interpolation and Boltzmann transport, 4 runs (11 atoms, 6 bands): from 8 s (85 irreducible k-points) to 14 s (1,076 irreducible k-points) on 4 vCPUs (Intel Xeon), summing to 39 s.", "Together these used 40 vCPU-minutes."]}}